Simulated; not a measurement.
{"formula": "Ca2ZrTiSi2O10", "space_group": "P-1", "property": "point defect", "of": {"defect": "Ti vacancy"}, "method": {"name": "r²SCAN supercell at one k-point, searched from several starting structures in PBEsol, corrected for its size, and set against HSE06's band edges", "program": "VASP 6.6.1, with our DFT code for the band edges and the permittivity, and pydefect 0.10.1 for the correction"}, "notes": ["Charges from +4 to −4 were calculated, in a supercell of 80 atoms whose images lie 10.2 Å apart. There, at one mean-value k-point, away from Γ, VASP relaxed 76 defect structures with PBEsol, and then, with r²SCAN, the best at each charge that the defect held. A relaxation stops, often at its first step in the second functional, once it is predicted to gain under 4 meV more in the first or 8 meV in the second, and that gain is counted. One that runs out of steps may have up to 50 meV left. The size correction (after Kumagai and Oba) uses a static permittivity of 12 to 28 by axis.", "Only the nearest neighbours are listed, so longer bonds may be left out.", "The remaining notes are on the crystal's structure and ground state.", "In a wide-gap oxide of Ti, V, Nb, Ta, Mo or W, the gap in r²SCAN is typically 0 to 15% below the measured edge of absorption, by our tests."], "caution": "Some of these results are doubtful; see the notes after them.", "structure": {"cell": {"a": 5.415, "b": 5.583, "c": 7.252, "alpha": 104.26, "beta": 102.65, "gamma": 106.41}, "sites": [["Ca", "2i", 0.3373, 0.6684, 0.7041], ["Zr", "1a", 0, 0, 0], ["Ti", "1b", 0, 0, 0.5], ["Si", "2i", 0.323, 0.6858, 0.2556], ["O", "2i", 0.0876, 0.9294, 0.7379], ["O", "2i", 0.0943, 0.6815, 0.3733], ["O", "2i", 0.2724, 0.3915, 0.1113], ["O", "2i", 0.323, 0.8888, 0.1289], ["O", "2i", 0.3894, 0.2396, 0.5691]], "relaxed_in": "r²SCAN", "starting_structure": "a calculated one from the Materials Project"}, "values": {"stable_charges": null, "transition_levels": null, "formation_energy_with_fermi_level_at_valence_band_top_eV": null, "formation_energy_with_fermi_level_in_mid_gap_eV": null}, "ground_state": {"method": "r²SCAN", "program": "our DFT code", "energy_above_hull_meV_per_atom": 10, "magnetic_order": "none"}, "notes_on_the_results": {"notes": ["The band edges are HSE06's, by our DFT code, 5.0 eV apart. Aligned by the mean electrostatic potential, HSE06's valence-band top lies 0.74 eV below r²SCAN's, and its conduction-band bottom 0.62 eV above r²SCAN's, whose gap is 3.64 eV with the supercell's settings. Unless it is said below, a deep level stays put while those edges move, so its depth changes by that edge's shift.", "The defect's levels aren't settled, since at a charge of +3 a run didn't finish or didn't settle.", "The study goes on without counting those runs of the defect, so none of the numbers below is settled. As the Fermi level rises through the gap, the defect's charge goes from +4 to +3, then +2, then +1, then −1, then −2, then −3, then −4. (+4/+3) lies 0.71 eV above the valence-band top and 4.30 eV below the conduction-band bottom. (+3/+2) lies 1.12 eV above the valence-band top and 3.89 eV below the conduction-band bottom. (+2/+1) lies 1.19 eV above the valence-band top and 3.83 eV below the conduction-band bottom. (+1/−1) lies 2.07 eV above the valence-band top and 2.94 eV below the conduction-band bottom. It takes more than one electron at once, but there the charge 0 lies 0.01 eV higher, so near that a negative U isn't shown. (−1/−2) lies 2.20 eV above the valence-band top and 2.82 eV below the conduction-band bottom. (−2/−3) isn't settled: it comes out 2.36 eV above the valence-band top and 2.66 eV below the conduction-band bottom, but would move towards the trapped hole's level by as much as that one is too deep. The crossing (−2/−4) doesn't depend on that, and lies 2.49 eV above the valence-band top. (−3/−4) lies 2.62 eV above the valence-band top and 2.40 eV below the conduction-band bottom: its hole traps itself on a single O (one with 1 Ca and 1 Zr neighbours). That comes from the closed shell's own orbital, counted from the band edge, which avoids the self-interaction that spreads such a carrier. This level moves with that edge, so HSE06's shift is no part of its depth.", "At a charge of −4, its 6 nearest O (at first 1.85 to 2.04 Å away) move by 0.1 to 0.4 Å outwards. At a charge of −2, its 6 nearest O (at first 1.85 to 2.04 Å away) move by up to 0.4 Å outwards and 0.3 Å inwards, and two O have formed a bond of 1.47 Å. At a charge of −1, with one unpaired electron and 72% of the atoms' spin on one O, its 6 nearest O (at first 1.85 to 2.04 Å away) move by up to 0.4 Å outwards and 0.3 Å inwards, and two O have formed a bond of 1.46 Å. At a charge of +1, with one unpaired electron and 78% of the atoms' spin on two O, one O atom nearby moves 2.0 Å, into the empty site, and then has 1 O at 1.32 Å, while one other O atom moves 1.1 Å, and 3 atoms have between them formed 2 O–O bonds of 1.32 to 1.42 Å. At a charge of +2, one O atom nearby moves 1.6 Å, and then has 2 O at 1.40 to 1.51 Å, while one other O atom moves 1.1 Å towards the site, and 4 atoms have between them formed 3 O–O bonds of 1.40 to 1.51 Å. At a charge of −3 the defect has the trapped hole. 80% of its orbital is on one O, with 7% on one Zr nearby. The O's bond to Zr, of 1.82 Å, lengthens by 0.22 Å, and its bond to Ca, of 2.14 Å, lengthens by 0.09 Å.", "Formation energy, not settled: 6.19 eV with the Fermi level in mid-gap (2.00 eV at the valence-band top and −3.73 eV at the conduction-band bottom), under the conditions of growth that favour the defect most, with a chemical potential, counted from the element at 0 K, of −8.00 eV for Ti, in equilibrium with O₂ gas at 1000 K and 1 bar, solid CaSiO₃ from the Materials Project and solid CaTiSiO₅ from the Materials Project. Under the conditions that favour it least, it costs 6.04 eV more. Where the energy is below zero, the defect would form until it had moved the Fermi level. These energies put the crystal 10 meV per atom above its competing phases of other formulas, which is within the functional's error, so it is taken as level with them, which narrows the chemical potentials' range or fixes them.", "At a charge of −3 the defect can capture an electron from the conduction-band bottom, which frees 2.40 eV. Its luminescence isn't settled, since its levels aren't, so these numbers are only for information. The atoms then move, by 2.5 amu^½ Å in mass-weighted distance, and give 1.43 eV to phonons, so the emission peaks at 0.97 eV. Of that relaxation, 0.45 eV is the correction for the cell's size, mostly for the ions' polarisation beyond it. The motion and its forces are only those within the cell. By the forces that set off that motion, the phonons' mean energy is 64 meV, and so the Huang–Rhys factor is 23. That makes the band 0.71 eV wide at half its height in the cold, and 0.77 eV at 300 K. The two states' parabolas cross 0.16 eV up, which is the classical barrier to capture without light. Any error in HSE06's gap passes into these energies.", "At a charge of +3 and −1 at least one starting structure didn't settle, or rearranged the whole cell, and is left out. At a charge of −2 or above, the vacancy's holes can bond the anions around it in many ways. So further starting structures brought those anions together, or moved one towards the empty site. The most promising new structures, if any, were also relaxed in r²SCAN, and count where it finds them clearly lower. A still lower one isn't ruled out."], "on_the_method": {"known_error": "This sort of defect wasn't checked systematically, but donors' levels deeper than 0.1 eV were 0.4 eV from measured ones on average, and anion vacancies' 0.6 eV; formation energies were 0.5 eV off for Schottky and Frenkel pairs, nearly all in halides, and a like calculation of neutral oxygen vacancies was 0.8 eV off."}}, "run_times": {"this_property": ["Our DFT code, r²SCAN single point (16 atoms, 60 k-points): 15 s on 4 vCPUs (Intel Xeon).", "Our DFT code, HSE06 single point with band energies (16 atoms, 36 k-points, bands at 2 k-points): 55 s on 16 vCPUs (AMD EPYC).", "Our DFT code, r²SCAN single point with band energies (16 atoms, 120 k-points, bands at 4 k-points): 9 s on 16 vCPUs (AMD EPYC).", "Our DFT code, r²SCAN DFPT Γ-point phonons, permittivity and Born charges with their ground state (16 atoms, 60 k-points, further k-points of its own for the field's response): 39 s on 16 vCPUs (AMD EPYC).", "pydefect, finite-size charge corrections, 80 runs: 2 to 4 s each on 4 vCPUs, summing to 3.3 min.", "Its runs, timed or not, include those on the perfect crystal, and any on an element, but not those behind its hull of competing phases."]}}